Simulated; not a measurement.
{"formula": "C17H11NO", "space_group": "Pc", "property": "effective masses", "method": {"name": "r²SCAN+rVV10 without spin–orbit coupling or phonons, as the bare bands' conductivity masses, averaged over each edge's carriers at 300 K", "program": "The DFT code and BoltzTraP2 26.3.1"}, "notes": ["A carrier's mass is the harmonic mean over directions.", "The distance to the next band is the least at one k-point, among the states within 0.1 eV of the edge.", "A density-of-states mass gives the effective density of states at 300 K, and can lie under the conductivity mass where a band isn't parabolic.", "Coordinates of k are in the reciprocal axes of the conventional cell."], "caution": "The crystal's structure or ground state is in some doubt; see the notes after the results.", "values": {"electron_mass_mₑ": 7.9, "electron_masses_by_direction_mₑ": {"along b": 3.5, "along a": 13, "along c": 48}, "electron_density_of_states_mass_mₑ": 6.9, "effective_density_of_conduction_states_at_300_K_per_cm3": 4.6e+20, "conduction_bottom_at": "zone-boundary point k = (0.5, 0.5, 0)", "distance_to_the_next_conduction_band_eV": 0.0, "hole_mass_mₑ": 3.7, "hole_masses_by_direction_mₑ": {"along a": 1.4, "along b": 17, "along c": 35}, "hole_density_of_states_mass_mₑ": 4.3, "effective_density_of_valence_states_at_300_K_per_cm3": 2.2e+20, "valence_top_at": "zone-boundary point k = (0, 0.5, 0)", "distance_to_the_next_valence_band_eV": 0.0}, "structure": {"cell": {"a": 3.727, "b": 5.708, "c": 26.777, "beta": 91.3}, "sites": [["C", "2a", 0, -0.0113, 0], ["C", "2a", 0.0118, 0.06, 0.5507], ["C", "2a", 0.1049, 0.2626, 0.9285], ["C", "2a", 0.1274, 0.2034, 0.9821], ["C", "2a", 0.1488, 0.1031, 0.0847], ["C", "2a", 0.2707, 0.3646, 0.0166], ["C", "2a", 0.265, 0.4784, 0.9147], ["C", "2a", 0.2793, 0.3151, 0.0673], ["C", "2a", 0.6202, 0.0873, 0.7115], ["C", "2a", 0.6771, 0.2558, 0.6754], ["C", "2a", 0.7224, 0.0166, 0.8074], ["C", "2a", 0.7309, 0.1359, 0.7608], ["C", "2a", 0.8402, 0.4707, 0.6872], ["C", "2a", 0.8823, 0.1628, 0.8421], ["C", "2a", 0.8971, 0.3528, 0.7712], ["C", "2a", 0.9374, 0.1234, 0.8938], ["C", "2a", 0.9541, 0.4766, 0.2357], ["H", "2a", 0.0817, 0.312, 0.2454], ["H", "2a", 0.1514, 0.0639, 0.1244], ["H", "2a", 0.3736, 0.4691, 0.5036], ["H", "2a", 0.3887, 0.4434, 0.0934], ["H", "2a", 0.4925, 0.078, 0.202], ["H", "2a", 0.5911, 0.2212, 0.6371], ["H", "2a", 0.6143, 0.1539, 0.316], ["H", "2a", 0.8217, 0.0407, 0.4057], ["H", "2a", 0.8885, 0.1409, 0.4745], ["H", "2a", 0.8792, 0.4018, 0.1578], ["H", "2a", 0.9112, 0.2272, 0.5636], ["O", "2a", -0.0096, 0.3691, 0.8204], ["N", "2a", 0.4079, 0.3461, 0.4064]], "relaxed_in": "r²SCAN+rVV10", "starting_structure": "a measured one from the Crystallography Open Database"}, "ground_state": {"method": "r²SCAN+rVV10", "program": "dft", "energy_above_hull_meV_per_atom": 239, "magnetic_order": "none"}, "notes_on_the_results": {"notes": ["Two bands meet at the conduction bottom, to within 5 meV.", "The remaining notes are on the crystal's structure and ground state.", "In our tests on crystals of molecules, so narrow a gap in r²SCAN+rVV10 was typically 25 to 40% narrower than HSE06's, which may itself be too narrow."], "on_the_method": {"known_error": "We have no test on crystals of molecules or on bands as narrow as its electrons' and holes', whose masses depend strongly on the functional, and whose real carriers often hop as small polarons."}}, "run_times": {"this_property": ["r²SCAN+rVV10 single point with band energies, 6 runs (60 atoms, 24 k-points): from 14 s (bands at 1 k-point) to 2.9 min (bands at 168 k-points) on 16 vCPUs (Intel Xeon), summing to 8.5 min.", "BoltzTraP2, band interpolation and Boltzmann transport (60 atoms, 4 bands, 204 irreducible k-points): 3 s on 4 vCPUs (Intel Xeon).", "Together these used 2.3 vCPU-hours."]}}